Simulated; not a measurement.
{"formula": "Y2PtSi3", "space_group": "P6/mmm", "property": "surface energy and work function", "of": {"face": "(0 0 0 1)", "terminations": ["half a plane of Y, with PtSi3 at 2.06 Å beneath it as cut", "half a plane of Y, with PtSi3 at 2.06 Å beneath it as cut"]}, "method": {"name": "r²SCAN on a slab", "program": "dft", "known_error": "In our r²SCAN tests, work functions were 0.2 eV too low on average and up to 0.7 (37 faces of 16 crystals), and five elements' mean surface energies within 21% of measurement; compounds' are untested."}, "notes": ["The surface stress is rough: in our test on one face of a metal, it went from 0.8 to 1.9 N/m with the mesh and the thickness.", "The cut leaves half of one plane on each side, and a face that ends in a whole plane can have very different values.", "The cut breaks 31.7 Y–Si (3.11 to 3.12 Å) and 10.6 Y–Pt (3.12 Å) bonds per nm², for the two new faces together.", "The slab's two sides end in the same planes, but their atoms may lie differently, so its energy and stress are their means, and any pair of numbers has one for each.", "The slab is bare and stoichiometric. A learned potential (PET-OMat) chose its cut and starting positions, from which r²SCAN relaxed it, with its middle held. A reconstruction may have been missed, and no other thickness was tried.", "The values leave out spin–orbit coupling."], "caution": "The crystal's structure or ground state is in some doubt; see the notes after the results.", "values": {"mean_surface_energy_J_per_m2": 1.84, "work_function_eV": [2.65, 2.62], "mean_tensile_surface_stress_averaged_over_directions_N_per_m": -0.1, "outer_atoms_move_out_from_slab_middle_A": [{"Y": -0.27}, {"Y": -0.35}]}, "structure": {"cell": {"a": 8.099, "c": 4.12}, "sites": [["Y", "1a", 0, 0, 0], ["Y", "3f", 0.5, 0, 0], ["Pt", "2d", "1/3", "2/3", 0.5], ["Si", "6m", 0.166, 0.332, 0.5]], "relaxed_in": "r²SCAN", "starting_structure": "a calculated one from the Materials Cloud three-dimensional crystals database, as copied in the data set Massive Atomic Diversity", "slab": {"atoms": 36, "thickness_A": 12.4, "surface_cell": {"a": 8.1, "b": 8.1, "gamma": 120.0}}}, "ground_state": {"method": "r²SCAN", "program": "dft", "energy_above_hull_meV_per_atom": 0, "magnetic_order": "none"}, "notes_on_the_results": {"notes": ["Another cut of this face gives 1.83 J/m², as the mean of its two sides.", "The remaining notes are on the crystal's structure and ground state.", "The crystal's relaxation began in space group P6_3/mmc with 24 atoms in the primitive cell, and ended within 0.03 Å of the higher symmetry of space group P6/mmm.", "Learned potentials relaxed some other structures of this formula and put them higher, and DFT didn't calculate them, so one may still be lower."]}, "run_times": {"this_property": ["The learned potential PET-OMat, first guess at the structure, which DFT may not use (12 atoms): 8 s on 4 vCPUs (Intel Xeon).", "The learned potential PET-OMat, screening and relaxations of candidate slabs, 3 runs (at most 112 atoms): from 34 s (1 face) to 2.6 min (11 faces) on 16 vCPUs (AMD EPYC), summing to 4.1 min.", "r²SCAN relaxation in a fixed cell, 5 runs (cell with vacuum): from 30 s (24 atoms, 45 k-points, 5 steps) to 62 s (48 atoms, 25 k-points, 6 steps) on 16 vCPUs (AMD EPYC), summing to 3.5 min.", "r²SCAN single point, 8 runs: from 24 s (36 atoms, 49 k-points, cell with vacuum) to 60 s (48 atoms, 49 k-points, cell with vacuum) on 16 vCPUs (AMD EPYC), summing to 5.1 min.", "r²SCAN single point (12 atoms, 784 k-points): 18 s on 4 vCPUs (AMD EPYC).", "Together these used 3.4 vCPU-hours.", "These runs were for 5 cuts of its faces together."]}}